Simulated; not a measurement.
{"formula": "Au2InAlTe4", "space_group": "I-4", "property": "band gap", "method": {"name": "HSE06, without phonons or spin–orbit coupling, but for the values that name the coupling", "program": "dft"}, "notes": ["The change that spin–orbit coupling makes to the gap is from HSE06 made self-consistent with it.", "In our tests on 16 gaps under 4 eV, HSE06 with the coupling was 0.2 eV narrower than measured on average, and it can be 1 eV narrower in an ionic crystal.", "The remaining notes are on the crystal's structure and ground state.", "The ground state's two gaps alone don't show whether spin–orbit coupling has inverted the bands."], "caution": "Some of these results are doubtful; see the notes after them.", "values": {"band_gap_eV": 0.63, "gap_type": "direct", "valence_top_at": "Γ", "conduction_bottom_at": "Γ", "least_direct_gap_eV": 0.63, "band_gap_with_spin_orbit_eV": 0.42, "least_direct_gap_with_spin_orbit_eV": 0.42}, "structure": {"cell": {"a": 6.312, "c": 12.503}, "sites": [["Au", "2a", 0, 0, 0], ["Au", "2c", 0, 0.5, 0.25], ["In", "2b", 0, 0, 0.5], ["Al", "2d", 0, 0.5, 0.75], ["Te", "8g", 0.2375, 0.2502, 0.8694]], "relaxed_in": "r²SCAN+rVV10", "starting_structure": "a calculated one from the Open Quantum Materials Database"}, "ground_state": {"method": "r²SCAN+rVV10", "program": "dft", "energy_above_hull_meV_per_atom": 46, "band_gap_eV": 0.21, "band_gap_with_spin_orbit_eV": 0.05, "magnetic_order": "none"}, "notes_on_the_results": {"notes": ["In so narrow a gap the coupling may have inverted the bands, which this calculation doesn't check."], "on_the_method": {"known_error": "In our tests on 27 semiconductors to which it gave under 1 eV, HSE06 missed the measured gap by 0.2 eV on average."}}, "run_times": {"this_property": ["HSE06 single point with band energies, 4 runs (8 atoms): from 32 s (32 k-points, bands at 3 k-points) to 53 s (75 k-points, bands at 3 k-points) on 16 vCPUs (AMD EPYC), summing to 3.0 min.", "HSE06 single point, 2 runs (8 atoms): 12 s (32 k-points) and 24 s (4×4×4 k-mesh) on 16 vCPUs (AMD EPYC).", "HSE06+SOC single point (8 atoms, 4×4×4 k-mesh): 2.4 min on 16 vCPUs (AMD EPYC).", "HSE06+SOC single point with band energies (8 atoms, 4×4×4 k-mesh, bands at 3 k-points): 3.6 min on 32 vCPUs (AMD EPYC).", "Together these used 3.5 vCPU-hours."]}}